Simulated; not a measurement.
{"formula": "C15H14O5", "space_group": "P2_1", "property": "effective masses", "method": {"name": "r²SCAN+rVV10 without spin–orbit coupling or phonons, as the bare bands' conductivity masses, averaged over each edge's carriers at 300 K", "program": "The DFT code and BoltzTraP2 26.3.1"}, "notes": ["A carrier's mass is the harmonic mean over directions.", "The distance to the next band is the least at one k-point, among the states within 0.1 eV of the edge.", "A density-of-states mass gives the effective density of states at 300 K, and can lie under the conductivity mass where a band isn't parabolic.", "Values are capped at 50 mₑ. A heavier mass is only rough, and the interpolation's noise can make it far too light.", "Coordinates of k are in the reciprocal axes of the conventional cell.", "The remaining notes are on the crystal's structure and ground state.", "In a crystal of molecules, the gap in r²SCAN+rVV10 was typically 35 to 45% narrower than by G₀W₀ in our tests."], "structure": {"cell": {"a": 9.709, "b": 6.066, "c": 11.378, "beta": 101}, "sites": [["C", "2a", 0.0526, 0, 0.1993], ["C", "2a", 0.0755, 0.214, 0.1794], ["C", "2a", 0.0848, 0.4403, 0.8703], ["C", "2a", 0.1322, 0.6484, 0.9377], ["C", "2a", 0.1482, 0.6252, 0.6188], ["C", "2a", 0.1469, 0.7527, 0.5171], ["C", "2a", 0.1938, 0.354, 0.2323], ["C", "2a", 0.2034, 0.7091, 0.732], ["C", "2a", 0.2004, 0.9663, 0.5279], ["C", "2a", 0.2118, 0.574, 0.8422], ["C", "2a", 0.2549, 0.9243, 0.7424], ["C", "2a", 0.2543, 0.0518, 0.6408], ["C", "2a", 0.3458, 0.4631, 0.8938], ["C", "2a", 0.4225, 0.3565, 0.345], ["C", "2a", 0.4269, 0.8739, 0.1329], ["H", "2a", 0.1075, 0.2767, 0.9068], ["H", "2a", 0.1052, 0.4598, 0.6104], ["H", "2a", 0.1244, 0.8889, 0.2536], ["H", "2a", 0.1036, 0.6849, 0.4296], ["H", "2a", 0.1818, 0.6577, 0.031], ["H", "2a", 0.1997, 0.0659, 0.4489], ["H", "2a", 0.2975, 0.99, 0.8307], ["H", "2a", 0.2971, 0.2175, 0.6499], ["H", "2a", 0.3715, 0.8747, 0.2071], ["H", "2a", 0.3695, 0.9698, 0.0582], ["H", "2a", 0.4003, 0.4757, 0.4109], ["H", "2a", 0.443, 0.706, 0.1045], ["H", "2a", 0.4606, 0.4414, 0.2734], ["H", "2a", 0.4988, 0.2347, 0.386], ["O", "2a", 0.0292, 0.8115, 0.9015], ["O", "2a", 0.1979, 0.5526, 0.2208], ["O", "2a", 0.2978, 0.2343, 0.2959], ["O", "2a", 0.3664, 0.365, 0.989], ["O", "2a", 0.4401, 0.479, 0.8227]], "relaxed_in": "r²SCAN+rVV10", "starting_structure": "a measured one from the Crystallography Open Database"}, "values": {"electron_mass_mₑ": 13, "electron_masses_by_direction_mₑ": {"along b": 5.3, "at 11° from a": 30, "at 11° from the normal to the ab plane": "over 50"}, "electron_density_of_states_mass_mₑ": 7.1, "effective_density_of_conduction_states_at_300_K_per_cm3": 4.8e+20, "conduction_bottom_at": "Γ", "distance_to_the_next_conduction_band_eV": 0.05, "hole_mass_mₑ": 35, "hole_masses_by_direction_mₑ": {"along b": 14, "at 6° from the normal to the bc plane": "over 50", "at 6° from c": "over 50"}, "hole_density_of_states_mass_mₑ": 15, "effective_density_of_valence_states_at_300_K_per_cm3": 1.5e+21, "valence_top_at": "near k = (0.18, 0, −0.26)", "distance_to_the_next_valence_band_eV": 0.0}, "ground_state": {"method": "r²SCAN+rVV10", "program": "dft", "energy_above_hull_meV_per_atom": 266, "magnetic_order": "none"}, "notes_on_the_results": {"notes": ["Electrons, whose edge lies at Γ: 5.29 mₑ along b, 30.1 at 11° from a and 61 at 11° from the normal to the ab plane, with a harmonic mean of 12.6. Their density-of-states mass, with all bands and valleys, is 7.15 mₑ. At the edge's own wavevector, the next band lies 0.14 eV higher. Among the states within 0.1 eV of the edge, that vertical distance falls to about 0.05 eV.", "The valence band comes within 0.02 eV of its top at Γ too.", "Holes, whose edge lies at a point near k = (0.18, 0, −0.26): 14.3 mₑ along b, 81 at 6° from the normal to the bc plane and 260 at 6° from c, with a harmonic mean of 34.8. Their band comes within 0.02 eV of that edge at Γ, where the gap counts as direct. Their density-of-states mass, with all bands and valleys, is 15.4 mₑ. At the edge's own wavevector, the next band lies 0.03 eV lower. Among the states within 0.1 eV of the edge, that vertical distance falls to zero."], "on_the_method": {"known_error": "We have no test on crystals of molecules or on bands as narrow as its electrons' and holes', whose masses depend strongly on the functional, and whose real carriers often hop as small polarons."}}, "run_times": {"this_property": ["r²SCAN+rVV10 single point with band energies, 5 runs (68 atoms, 18 k-points): from 8 s (bands at 1 k-point) to 3.1 min (bands at 320 k-points) on 16 vCPUs, summing to 7.7 min.", "BoltzTraP2, band interpolation and Boltzmann transport (68 atoms, 4 bands, 125 irreducible k-points): 2 s on 4 vCPUs (AMD EPYC).", "Together these used 2.1 vCPU-hours."]}}